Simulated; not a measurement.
{"formula": "Y3Zn3Al2", "space_group": "Cmcm", "property": "plasma frequency and Fermi velocity", "method": {"name": "r²SCAN", "program": "The DFT code and BoltzTraP2 26.3.1", "known_error": "In our tests on 28 metals, its plasma frequencies missed the measured ones by 13% in the median and were mostly too high, most of all in the magnets Fe and FeSn, at 1.7 and 2.6 times the measured."}, "notes": ["BoltzTraP2 interpolated the bands from 303 irreducible k-points. The sums over the Fermi surface are at 300 K, without spin–orbit coupling. The plasma frequency is Drude's, unscreened. All electrons are taken to have one mean free path λ, which isn't calculated. Correlations that make electrons heavier are left out.", "These are the figures of the magnetic order that is given, and can change much with that order."], "caution": "The crystal's structure or ground state is in some doubt; see the notes after the results.", "structure": {"cell": {"a": 4.353, "b": 10.776, "c": 14.467}, "sites": [["Y", "4c", 0, 0.13, 0.25], ["Y", "8f", 0, 0.4154, 0.1119], ["Zn", "4c", 0, 0.8371, 0.25], ["Zn", "8f", 0, 0.1099, 0.0367], ["Al", "8f", 0, 0.2917, 0.5943]], "relaxed_in": "r²SCAN", "starting_structure": "a calculated one from the Alexandria database"}, "values": {"plasma_frequency_eV": 2.84, "rms_fermi_velocity_1e5_m_per_s": 3.21, "resistivity_times_mean_free_path_1e-16_ohm_m2": 22.1, "lowest_plasma_frequency_eV": 2.6, "highest_plasma_frequency_eV": 3.25, "resistivity_times_mean_free_path_along_best_axis_1e-16_ohm_m2": 17.5, "resistivity_times_mean_free_path_along_worst_axis_1e-16_ohm_m2": 26.0, "spin_polarisation_of_current_percent": 1}, "ground_state": {"method": "r²SCAN", "program": "dft", "energy_above_hull_meV_per_atom": 11, "magnetic_order": "ferromagnetic", "kind_of_order_is_decided_in_this_method": false}, "notes_on_the_results": {"notes": ["The plasma frequency is 3.25 eV along a, 2.61 along c and 2.60 along b, with a root mean square of 2.84.", "The resistivity times λ is 17.5 × 10⁻¹⁶ Ω m² along a, 24.8 along b and 26.0 along c, with a harmonic mean of 22.1.", "The mean plasma frequency is 2.01 eV for the majority spin and 2.00 eV for the minority spin, which add in squares. In these sums the two spins have 0.44 and 0.19 states per eV and atom, with root-mean-square velocities of 2.74 and 4.08 × 10⁵ m/s. With one relaxation time, the current's spin polarisation is 1%, in favour of the majority spin.", "The remaining notes are on the crystal's structure and ground state.", "The magnetic order is undecided, since a rougher run with opposed spins, which are slight within the atomic spheres, ended near or below parallel spins and wasn't followed up. DFT often gives a metal weak moments that the real one lacks, so this one's may not be real."]}, "run_times": {"this_property": ["r²SCAN single point with band energies, 5 runs (16 atoms, 288 k-points, spin-polarised): from 51 s (bands at 60 k-points) to 96 s (bands at 320 k-points) on 16 vCPUs (AMD EPYC), summing to 6.6 min.", "BoltzTraP2, band interpolation and Boltzmann transport, 3 runs (16 atoms, 22 bands): from 5 s (60 irreducible k-points) to 7 s (303 irreducible k-points) on 4 vCPUs (AMD EPYC), summing to 18 s.", "Together these used 1.8 vCPU-hours."]}}